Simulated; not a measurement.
{"formula": "YCoAl", "space_group": "P-62m", "property": "Bader charges", "method": {"name": "r²SCAN, with Bader's analysis of the density", "program": "our DFT code", "known_error": "In our tests on over 100 crystals, our DFT code's and VASP's mean charges of an element differed by 0.01 e in the median, and by about 0.3 e at most, in perchlorates, where our DFT code's match a calculation with all the electrons."}, "notes": ["Sites are numbered by element in the order of the structure's list, and are given only where an element's atoms differ by 0.05 e or more.", "A Bader charge is not an oxidation state: in a salt it's usually smaller, and in an alloy it also counts how the atoms share the space.", "Our own script averages the atoms' charges, and gives any maximum of the density on a bond between two like atoms of a non-metal or metalloid to those atoms.", "Electrons between the atoms, as in an electride, count as an atom's unless the density has a maximum there.", "The remaining notes are on the crystal's structure and ground state.", "r²SCAN puts the magnetic metals Cr, Fe and Co too low in energy beside many of their compounds, so one that has been made can seem unstable, most of all where that element is among its competing phases.", "r²SCAN can give a metal moments that are too large, or that the real one lacks, and can choose the wrong order."], "caution": "The crystal's structure or ground state is in some doubt; see the notes after the results.", "values": {"mean_charges_e": {"Y": 1.51, "Co": -2.07, "Al": 0.56}, "charges_of_unlike_sites_e": {"Co1": -2.87, "Co2": -1.66}, "mean_basin_volumes_Å3": {"Y": 15.5, "Co": 24.3, "Al": 14.6}}, "structure": {"cell": {"a": 6.982, "c": 3.864}, "sites": [["Y", "3f", 0.4136, 0, 0], ["Co", "1a", 0, 0, 0], ["Co", "2d", "1/3", "2/3", 0.5], ["Al", "3g", 0.7678, 0, 0.5]], "relaxed_in": "r²SCAN", "starting_structure": "a calculated one from the Alexandria database"}, "ground_state": {"method": "r²SCAN", "program": "our DFT code", "energy_above_hull_meV_per_atom": 53, "magnetic_order": "antiferromagnetic"}, "notes_on_the_results": {"notes": ["The remaining notes are on the crystal's structure and ground state.", "Another structure of this formula, one built by analogy with a form of YCoGa, in space group Pnma, lies 48 meV per atom below the crystal.", "In its magnetic order, a distortion strains the crystal by up to 0.7% and shifts atoms by up to 0.02 Å, which is averaged out in the structure that is given."]}, "run_times": {"this_property": ["Our DFT code, r²SCAN single point with Bader charges, 2 runs (18 atoms, 384 k-points, spin-polarised): 93 s to 4.3 min each on 16 vCPUs."]}}